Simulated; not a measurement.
{"formula": "Ti7O13", "space_group": "P-1", "property": "Bader charges", "method": {"name": "r²SCAN+U (U = 1.4 eV on Ti), with Bader's analysis of the density", "program": "our DFT code", "known_error": "In our tests on over 100 crystals, our DFT code's and VASP's mean charges of an element differed by 0.01 e in the median, and by about 0.3 e at most, in perchlorates, where our DFT code's match a calculation with all the electrons."}, "notes": ["Sites are numbered by element in the order of the structure's list, and are given only where an element's atoms differ by 0.05 e or more.", "A Bader charge is not an oxidation state: in a salt it's usually smaller, and in an alloy it also counts how the atoms share the space.", "Our own script averages the atoms' charges, and gives any maximum of the density on a bond between two like atoms of a non-metal or metalloid to those atoms.", "The remaining notes are on the crystal's structure and ground state.", "r²SCAN+U can choose the wrong magnetic order, or give one to a crystal that really has none.", "A U can give moments to a compound with one d electron that really has none, as it does the metal SrVO₃, and VO₂, whose ions really pair."], "caution": "The crystal's structure or ground state is in some doubt; see the notes after the results.", "values": {"mean_charges_e": {"Ti": 2.31, "O": -1.24}, "charges_of_unlike_sites_e": {"Ti1": 2.16, "Ti2": 2.15, "Ti3": 2.12, "Ti4": 2.34, "Ti5": 2.37, "Ti6": 2.39, "Ti7": 2.4, "Ti8": 2.39, "O1": -1.23, "O2": -1.31, "O3": -1.24, "O4": -1.32, "O5": -1.22, "O6": -1.3, "O7": -1.23, "O8": -1.22, "O9": -1.2, "O10": -1.22, "O11": -1.25, "O12": -1.21, "O13": -1.23}, "mean_basin_volumes_Å3": {"Ti": 7.2, "O": 12.5}}, "structure": {"cell": {"a": 5.586, "b": 7.147, "c": 11.329, "alpha": 83.6, "beta": 89.4, "gamma": 71.47}, "sites": [["Ti", "1a", 0, 0, 0], ["Ti", "1c", 0, 0.5, 0], ["Ti", "2i", 0.2062, 0.2871, 0.5573], ["Ti", "2i", 0.2132, 0.7856, 0.5538], ["Ti", "2i", 0.2094, 0.4918, 0.2948], ["Ti", "2i", 0.2149, 0.9963, 0.292], ["Ti", "2i", 0.3902, 0.2595, 0.8536], ["Ti", "2i", 0.3901, 0.7607, 0.8574], ["O", "2i", 0.0406, 0.4186, 0.8274], ["O", "2i", 0.0467, 0.5775, 0.5909], ["O", "2i", 0.1184, 0.7256, 0.9443], ["O", "2i", 0.1319, 0.7357, 0.3773], ["O", "2i", 0.149, 0.8674, 0.7054], ["O", "2i", 0.2031, 0.0415, 0.4697], ["O", "2i", 0.2418, 0.9047, 0.1419], ["O", "2i", 0.291, 0.0273, 0.8944], ["O", "2i", 0.3153, 0.217, 0.2487], ["O", "2i", 0.3725, 0.3261, 0.011], ["O", "2i", 0.4373, 0.1845, 0.6858], ["O", "2i", 0.4528, 0.3464, 0.44], ["O", "2i", 0.5083, 0.4955, 0.7955]], "relaxed_in": "r²SCAN+U (U = 1.4 eV on Ti)", "starting_structure": "a measured one from the Crystallography Open Database"}, "ground_state": {"method": "r²SCAN+U", "program": "our DFT code", "energy_above_hull_meV_per_atom": 1, "magnetic_order": "ferrimagnetic", "kind_of_order_is_decided_in_this_method": false}, "notes_on_the_results": {"notes": ["The remaining notes are on the crystal's structure and ground state.", "The magnetic order is undecided, since the lowest states are too close to rank with confidence."]}, "run_times": {"this_property": ["Our DFT code, r²SCAN+U single point with Bader charges (40 atoms, 240 k-points, spin-polarised): 5.1 min on 32 vCPUs (Intel Xeon)."]}}